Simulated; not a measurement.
{"formula": "MgRuSn", "space_group": "P4/nmm", "property": "optical response and colour of a metal", "method": {"name": "r²SCAN", "program": "dft", "known_error": "In our tests on 21 metals, its reflectance near 633 nm missed the measured one by 4 percentage points in the median, but by 19 to 28 in copper, TiN and AuAl₂, and in an earlier test by 38 in VN."}, "notes": ["The spectrum is that of independent particles, without local fields or spin–orbit coupling. The free electrons' damping isn't calculated, but taken as 0.1 eV. The transitions between bands are smeared by 0.1 eV, and their lifetimes, which would smooth peaks and dips, are left out.", "A reflectance is a flat surface's at normal incidence, and the colour is that of its mirror reflection in daylight. They and ε are means over polarisations. The film is free-standing and has that mean ε, and the sunlight is AM1.5G. The sphere is far smaller than the wavelength, and a value for a range is a mean over photon energy. The dip is the lowest clear local minimum from 390 to 750 nm, and its place is only rough.", "The lowest plasmon is taken as the first energy at which ε₁ rises through zero with an ε₂ under 2, or under 5 if that zero is sharp. The strongest peak of energy loss can lie far higher. Over 8 eV ε₁ often grazes zero, so the plasmon can be many eV wide, and another zero could have counted. Its energy hasn't been tested against measurement."], "values": {"unscreened_plasma_energy_of_free_electrons_eV": 2.57, "least_unscreened_plasma_energy_over_polarisations_eV": 1.33, "polarisation_of_plasmon_and_onset": "across c", "lowest_plasmon_eV": 16.59, "interband_onset_eV": null, "reflectance_percent": {"450 nm": 41, "550 nm": 48, "633 nm": 52, "650 nm": 53}, "permittivity_at_633_nm": {"ε1": 0.25, "ε2": 17}, "dip_in_reflectance": {"wavelength_nm": 480, "reflectance_percent": 39}, "interband_ε2": {"0.5 eV": 14, "0.75 eV": 17, "1 eV": 27, "1.25 eV": 41, "1.5 eV": 25, "2 eV": 16, "3 eV": 11, "5 eV": 8.5}, "colour_CIELAB": {"L*": 75, "a*": 2, "b*": 8, "C*": 8}, "sunlight_absorbed_by_an_opaque_piece_percent": 48, "daylight_through_a_10_nm_film_percent": 30, "width_of_hyperbolic_range_eV": 0.01, "absorption_of_a_small_sphere_in_water_um2_per_um3": {"400 to 700 nm": 17, "700 to 1350 nm": 4.6}, "mean_interband_ε2_from_800_to_2500_nm": 26}, "structure": {"origin_choice": 2, "cell": {"a": 4.362, "c": 6.27}, "sites": [["Mg", "2c", 0.25, 0.25, 0.2772], ["Ru", "2a", 0.75, 0.25, 0], ["Sn", "2c", 0.25, 0.25, 0.7553]], "relaxed_in": "r²SCAN", "starting_structure": "a calculated one from the Open Quantum Materials Database"}, "ground_state": {"method": "r²SCAN", "program": "dft", "energy_above_hull_meV_per_atom": 0, "magnetic_order": "none"}, "notes_on_the_results": {"notes": ["The free electrons' plasma energy is 2.57 eV (3.0 across c and 1.3 along c). The plasmon is given for light polarised across c, where the crystal conducts best. That polarisation's ε₁ first rises through zero at 0.48 eV, but with an ε₂ of 28 that is too damped to count as a plasmon. The lowest zero that is sharp, or has little loss, is the plasmon at 16.59 eV.", "Up to 8 eV, the mean ε₂ of the transitions between bands has local peaks of 45 at 1.2 eV and 8.9 at 4.9 eV. For light polarised across c, the ε₂ of the transitions between bands is already over 1 at 0.3 eV, the lowest energy that is looked at, so no onset is given. A clear window, in which it stays under 1 just above the plasmon, is looked for only where the plasmon lies under 5 eV.", "At 633 nm, by axis, ε is 2.5 + 20i across c and −4.3 + 10i along c.", "Between 0.5 and 5 eV, a small sphere of it in water absorbs with its most prominent peak at 4.36 eV, where its cross-section for each volume is 54 μm² per μm³ and ε is −0.10 + 6.0i for the polarisation that absorbs most. The sphere's plasmon needs ε₁ near −3.5 and a small ε₂.", "From 2.91 eV to 4.15 eV, ε₁ is negative for one polarisation and positive for another, and that is the widest of several such stretches. But to count as hyperbolic it has to be larger in size than ε₂ in both, and no such range is 0.05 eV wide. Within that stretch it comes nearest at 3.56 eV, where ε is −3.0 + 8.8i across c and 8.8 + 11i along c."]}, "run_times": {"this_property": ["r²SCAN single point with independent-particle optics (6 atoms, 490 k-points, 245-point k-mesh for the optics, 87 bands, k·p interpolation between the k-points): 39 s on 4 vCPUs (AMD EPYC)."]}}